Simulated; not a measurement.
{"formula": "Ca13Zn2", "space_group": "P-1", "property": "electric field gradients and quadrupole couplings", "method": {"name": "r²SCAN", "program": "dft", "known_error": "These runs use the DFT code's usual PAW data, as the ground state did."}, "notes": ["The gradients are for atoms at rest. Vzz is the tensor's principal value of largest size. A coupling is the size of eQVzz/h, for the isotope's tabulated quadrupole moment Q (Stone, IAEA, INDC(NDS)-0833, 2021). A site's number counts its element's sites in the structure's order.", "The gradients are those of the magnetic state, whose order, uneven filling of the orbitals or slight distortion can give a site a gradient or an asymmetry that the structure's symmetry forbids. Where it makes a site's atoms differ, the largest is given. An NQR line leaves out the hyperfine field of that order, which would split it.", "The remaining notes are on the crystal's structure and ground state.", "r²SCAN can give a metal moments that are too large, or that the real one lacks, and can choose the wrong order."], "values": {"sites": {"Ca1": {"Vzz_1e21_V_per_m2": -2.28, "asymmetry": 0.26, "isotope": "43Ca", "quadrupole_coupling_size_MHz": 2.25, "highest_NQR_line_MHz": 0.479}, "Ca2": {"Vzz_1e21_V_per_m2": 1.34, "asymmetry": 0.41, "isotope": "43Ca", "quadrupole_coupling_size_MHz": 1.32, "highest_NQR_line_MHz": 0.278}, "Ca3": {"Vzz_1e21_V_per_m2": -0.65, "asymmetry": 0.53, "isotope": "43Ca", "quadrupole_coupling_size_MHz": 0.644, "highest_NQR_line_MHz": 0.134}, "Ca4": {"Vzz_1e21_V_per_m2": -0.48, "asymmetry": 0.43, "isotope": "43Ca", "quadrupole_coupling_size_MHz": 0.469, "highest_NQR_line_MHz": 0.099}, "Ca5": {"Vzz_1e21_V_per_m2": -1.29, "asymmetry": 0.21, "isotope": "43Ca", "quadrupole_coupling_size_MHz": 1.27, "highest_NQR_line_MHz": 0.272}, "Ca6": {"Vzz_1e21_V_per_m2": -1.17, "asymmetry": 0.29, "isotope": "43Ca", "quadrupole_coupling_size_MHz": 1.15, "highest_NQR_line_MHz": 0.244}, "Ca7": {"Vzz_1e21_V_per_m2": -1.03, "asymmetry": 0.6, "isotope": "43Ca", "quadrupole_coupling_size_MHz": 1.01, "highest_NQR_line_MHz": 0.209}, "Zn": {"Vzz_1e21_V_per_m2": -1.92, "asymmetry": 0.36, "Vzz_axis": "at 84° to its shortest bond (to Ca)", "isotope": "67Zn", "quadrupole_coupling_size_MHz": 5.66, "highest_NQR_line_MHz": 1.66}}}, "structure": {"cell": {"a": 7.265, "b": 8.926, "c": 10.084, "alpha": 64.4, "beta": 81.79, "gamma": 79.08}, "sites": [["Ca", "1a", 0, 0, 0], ["Ca", "2i", 0.0311, 0.1935, 0.3422], ["Ca", "2i", 0.1738, 0.6683, 0.3587], ["Ca", "2i", 0.2365, 0.5709, 0.0202], ["Ca", "2i", 0.2876, 0.3569, 0.7531], ["Ca", "2i", 0.4575, 0.0784, 0.1427], ["Ca", "2i", 0.4906, 0.7707, 0.5749], ["Zn", "2i", 0.1957, 0.0644, 0.6712]], "relaxed_in": "r²SCAN", "starting_structure": "a calculated one from the Alexandria database"}, "ground_state": {"method": "r²SCAN", "program": "dft", "energy_above_hull_meV_per_atom": null, "magnetic_order": "ferromagnetic", "kind_of_order_is_decided_in_this_method": false}, "notes_on_the_results": {"notes": ["At Ca1, Ca2, Ca3, Ca4, Ca5, Ca6 and Ca7, a coarser mesh of k-points may change the gradient by up to a quarter, or by 0.04 × 10²¹ V/m² where it is small.", "The remaining notes are on the crystal's structure and ground state.", "We don't give the energy above the hull, which is in doubt."]}, "run_times": {"this_property": ["r²SCAN single point with electric field gradients (15 atoms, 378 k-points, spin-polarised): 7.0 min on 16 vCPUs (Intel Xeon).", "r²SCAN single point with electric field gradients on a coarser k-mesh as a check (15 atoms, 175 k-points, spin-polarised): 8.3 min on 16 vCPUs (Intel Xeon).", "Together these used 4.1 vCPU-hours."]}}